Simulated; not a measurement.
{"formula": "La4PdGe", "space_group": "Pmmn", "property": "plasma frequency and Fermi velocity", "method": {"name": "r²SCAN", "program": "The DFT code and BoltzTraP2 26.3.1", "known_error": "In our tests on 28 metals, its plasma frequencies missed the measured ones by 13% in the median and were mostly too high, most of all in the magnets Fe and FeSn, at 1.7 and 2.6 times the measured."}, "notes": ["BoltzTraP2 interpolated the bands from 1274 irreducible k-points. The sums over the Fermi surface are at 300 K, without spin–orbit coupling. The plasma frequency is Drude's, unscreened. All electrons are taken to have one mean free path λ, which isn't calculated. Correlations that make electrons heavier are left out."], "structure": {"origin_choice": 2, "cell": {"a": 5.192, "b": 7.192, "c": 9.039}, "sites": [["La", "2a", 0.25, 0.25, 0.1176], ["La", "2b", 0.25, 0.75, 0.4441], ["La", "4e", 0.25, 0.0257, 0.783], ["Pd", "2a", 0.25, 0.25, 0.4316], ["Ge", "2b", 0.25, 0.75, 0.0888]], "relaxed_in": "r²SCAN", "starting_structure": "a calculated one from the Alexandria database"}, "values": {"plasma_frequency_eV": 2.72, "rms_fermi_velocity_1e5_m_per_s": 2.89, "resistivity_times_mean_free_path_1e-16_ohm_m2": 20.8, "lowest_plasma_frequency_eV": 2.31, "highest_plasma_frequency_eV": 3.02, "resistivity_times_mean_free_path_along_best_axis_1e-16_ohm_m2": 17.2, "resistivity_times_mean_free_path_along_worst_axis_1e-16_ohm_m2": 29.3}, "ground_state": {"method": "r²SCAN", "program": "dft", "energy_above_hull_meV_per_atom": 104, "magnetic_order": "none"}, "notes_on_the_results": {"notes": ["The plasma frequency is 3.02 eV along a, 2.79 along b and 2.31 along c, with a root mean square of 2.72. On their own k-mesh, these sums have 0.95 states per eV and atom at the Fermi level.", "The resistivity times λ is 17.2 × 10⁻¹⁶ Ω m² along a, 19.3 along b and 29.3 along c, with a harmonic mean of 20.8.", "The remaining notes are on the crystal's structure and ground state.", "The crystal's relaxation began in space group P2_1/m with 12 atoms in the primitive cell, and ended within 0.03 Å of the higher symmetry of space group Pmmn."]}, "run_times": {"this_property": ["r²SCAN single point with band energies, 7 runs (12 atoms, 144 k-points): from 36 s (bands at 320 k-points) to 2.6 min (bands at 1,274 k-points) on 16 vCPUs (Intel Xeon), summing to 7.5 min.", "BoltzTraP2, band interpolation and Boltzmann transport, 4 runs (12 atoms): from 4 s (9 bands, 66 irreducible k-points) to 13 s (10 bands, 1,274 irreducible k-points) on 4 vCPUs (AMD EPYC), summing to 26 s.", "Together these used 2.0 vCPU-hours."]}}